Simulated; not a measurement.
{"property": "adsorption energy", "adsorbate": "MoO2Cl2", "adsorbate_name": "dichlorodioxomolybdenum", "adsorbate_formula": "Cl2MoO2", "surface": "bare Cu(111)", "series": ["Adsorption of compounds of Mo on bare Cu(111), changing the ligands", "Adsorption of the compounds MO2Cl2 on bare Cu(111), changing the central atom M", "Adsorption of MoO2Cl2 on the close-packed faces of bare metals, changing the metal", "Adsorption of MoO2Cl2 on bare Cu, changing the face", "Adsorption of MoO2Cl2 on the metals, nitrides and oxides that meet in selective deposition, changing the surface"], "definition": "The energy of the slab with one adsorbate, less those of the relaxed clean slab and the free adsorbate, so that a negative one means binding. It has no zero-point, thermal or spin–orbit term.", "method": "Plane-wave PAW DFT, with a dipole correction and Gaussian smearing of 0.2 eV, extrapolated to none. r²SCAN+rVV10 relaxed the slabs at a cutoff of 570 eV with a shifted 2×2 mesh, and their energies are single points with a shifted 4×4 mesh. rev-vdW-DF2 and vdW-DF2 each relaxed the lowest structure and its references again, with no search of its own (so a looser form may be lower in it) and with the slab scaled to its own lattice, at 510 eV (570 for vdW-DF2). The free adsorbate is in a box, at Γ with 0.01 eV of smearing. The DFT code's cutoffs are the middle of a smooth edge, and its single points have its search for lower electronic states. The slab's runs have no spin, and that with the adsorbate was tested for a magnetic state.", "slab": "The slab was cut from the bulk crystal, with 4 atomic layers. The lowest 2 are held at the bulk's places. Its cell has 64 Cu, and one adsorbate on one side, which is 1.14 per nm².", "search": "The learned potential PET-MAD with D3 and another learned potential proposed poses from 208 starts and 48 further moves. DFT took a few steps in 16 trials, and went on to relax 7. The search was for the whole molecule, and didn't look for its reactions, whose products may lie much lower. Starts were put in contact, so a barrier may lie between the gas and a structure here.", "known_errors": "Against 16 measured energies of NH₃ and small organic molecules on Cu, Ag, Au and Pt, r²SCAN+rVV10 failed our check. It missed them by 0.22 eV on average (31% of their mean), always binding too strongly, and changes between like cases by 0.22 eV (42%). The other methods' errors in the energies were 11% in rev-vdW-DF2, 34% in vdW-DF2 and 55% in RPBE (4 cases). None of those adsorbates had Cl or Mo. Against the RPA on its own structures, on Cu, Ru, Mo and TiN, r²SCAN+rVV10 bound molecules more strongly by 0.42 eV on average (44%, in 38 cases), and atoms and radicals by 0.45 eV (12%, in 17). rev-vdW-DF2 did so by 21% and 13%. In 70 random cases, two searches that were at least as thorough as this one differed by over 0.05 eV in five (by up to 1.2 eV, or about 50%), and in a sixth only one of them found a minimum with the molecule whole. So a lower structure is missed in a few per cent or more. In 25 cases, 1.3 to 2 times the area moved the energy by 0.02 eV on average (1%), and 0.19 at most. On ten metallic faces two more held layers moved CO's and O's energies by 0.06 eV on average (2%), and by 0.13 at most.", "doubts": ["Some of these results are doubtful; see the notes after them."], "adsorption_energy_eV": {"r²SCAN+rVV10": -1.47, "rev-vdW-DF2": null, "vdW-DF2": null}, "why_null": {"rev-vdW-DF2": "It didn't keep this form in that functional. It is split into ClMoO2 (bonded to the surface's Cu) and Cl (bonded to the surface's Cu). Within the adsorbate 1 Mo–Cl bond opened.", "vdW-DF2": "It didn't keep this form in that functional. It is split into ClMoO2 (bonded to the surface's Cu) and Cl (bonded to the surface's Cu). Within the adsorbate 1 Mo–Cl bond opened."}, "lower_product_from_another_start": {"about": "So in r²SCAN+rVV10 the whole adsorbate is at best metastable. The barrier to this wasn't calculated and may be high, and other products may lie lower.", "binding": "It is split into ClMoO2 (bonded to the surface's Cu) and Cl (bonded to the surface's Cu). Within the adsorbate 1 Mo–Cl bond opened.", "energy_from_the_same_zero_eV": {"r²SCAN+rVV10": -1.91, "rev-vdW-DF2": -1.34, "vdW-DF2": -0.66}}, "in_r²SCAN+rVV10": {"geometry": {"about": "A bond here is a distance within 0.4 Å of the sum of two covalent radii, or 0.3 Å with H.", "binding": "Its Mo is bonded to 2 Cu of the surface; 1 of its Cl is bonded to 2 Cu of the surface; 1 of its O is bonded to 2 Cu of the surface; 1 of its Cl is bonded to 1 Cu of the surface.", "bonds_to_the_surface": {"adsorbate Mo (which had bonds to 2 Cl and 2 O) to surface Cu": {"ang": [2.46, 3.23], "bond_index_ICOBI": [0.38, 0.07]}, "adsorbate Cl (which had bonds to 1 Mo) to surface Cu": {"ang": [2.35, 2.41, 2.56], "bond_index_ICOBI": [0.17, 0.15, 0.1]}, "adsorbate O (which had bonds to 1 Mo) to surface Cu": {"ang": [2.09, 2.23], "bond_index_ICOBI": [0.13, 0.1]}}, "height_of_its_lowest_O_over_the_outermost_Cu_ang": 1.77, "its_most_changed_bonds_free_and_adsorbed_ang": {"Mo–Cl": [[2.249, 2.803], [2.249, 2.335]], "Mo–O": [[1.675, 1.779], [1.675, 1.679]]}, "largest_move_in_the_slab_but_for_H_ang": {"Cu": 0.16}, "shortest_distance_to_its_periodic_images_ang": 6.48}, "parts_of_the_energy_eV": {"straining_the_slab": 0.18, "straining_the_adsorbate": 3.13, "between_its_periodic_images_without_the_slab": -0.01, "joining_the_two_in_those_shapes": -4.77}, "rVV10's_term_within_the_whole_eV": -0.6, "bader_charges_e": {"net_on_the_adsorbate's_atoms": -0.84, "at_its_closest_bonds_before_and_after": {"adsorbate Cl (which had bonds to 1 Mo)": [-0.48, -0.57], "adsorbate O (which had bonds to 1 Mo)": [-0.75, -0.96], "adsorbate Mo (which had bonds to 2 Cl and 2 O)": [2.46, 2.01], "surface Cu": [-0.03, -0.18]}}, "dipole_of_the_free_adsorbate_debye": 1.22, "work_function_clean_and_covered_eV": [4.93, 5.29], "d_band_centre_of_the_clean_site_from_the_fermi_level_eV": {"Cu": -2.61}, "vibrations": {"about": "Harmonic and unscaled. The slab is fixed but for atoms bonded to the adsorbate (unless 6.5 or more times as heavy as their partner), so some modes are partly the slab's. The zero-point change is with all of it fixed. The adsorbed list has only modes with over 12% of their kinetic energy on the adsorbate, so it may lack the Cu–Mo stretching against the surface, in which mostly the slab's lighter atom moves. Modes against the surface are rough, and those under 100 cm⁻¹ aren't listed.", "free_per_cm": [1036, 1007, 458, 440, 344, 240, 207, 177, 117], "adsorbed_per_cm": [989, 753, 359, 320, 260, 253, 232, 198, 192, 190, 182, 170, 163, 156, 141, 138, 137, 129, 124, 119, 113], "change_of_zero_point_energy_on_adsorption_eV": -0.02}, "other_relaxed_structures": [{"binding": "Its Mo is bonded to 1 Cu of the surface; 2 of its O are each bonded to 1 Cu of the surface; 1 of its Cl is bonded to 3 Cu of the surface.", "closest_bonds": ["adsorbate Mo (which had bonds to 2 Cl and 2 O) to surface Cu, 2.61 Å", "adsorbate O (which had bonds to 1 Mo) to surface Cu, 2.04 Å"], "energy_from_the_same_zero_eV": -1.45}], "structure": {"about": "In Å, from the slab's nearest atom, with z along the outward normal.", "cell_ang": [[10.07, 0.0, 0.0], [-5.035, 8.721, 0.0], [0.0, 0.0, 27.0]], "adsorbate": ["Mo 0.80 1.80 2.20", "O 0.39 3.05 3.24", "O -0.67 0.89 1.77", "Cl 2.29 0.06 2.66", "Cl 3.20 3.25 2.04"], "nearest_atoms_of_the_slab": ["Cu 0.00 0.00 0.00", "Cu -1.23 2.24 0.07", "Cu 3.84 2.23 0.03", "Cu 2.57 4.45 0.06", "Cu 1.29 2.31 -0.16", "Cu 2.53 0.05 0.11", "Cu -2.53 0.02 -0.04", "Cu 5.11 4.43 -0.04", "Cu 0.01 4.41 0.01", "Cu -1.23 -2.14 -0.05", "Cu 1.29 -2.15 -0.03", "Cu 3.81 -2.14 -0.02", "Cu -3.73 2.22 -0.04", "Cu -1.22 0.78 -2.03", "Cu 5.07 0.04 -0.02"]}}, "orbital_levels_from_the_vacuum_eV": {"about": "An empty level within 1.2 eV of the vacuum is left out.", "r²SCAN+rVV10": {"free_adsorbate": {"highest_filled": -8.68, "lowest_empty": -4.51}}}, "notes_on_the_results": {"doubts": ["It counts as whole, but has 1 Mo–Cl bond stretched by over 18%, and so has gone part of the way to a reaction."]}, "runs_below": "They are those on the slab with its adsorbate, and any that ran out of memory. The references' had like inputs, and are left out with their warnings. The first steps were stopped after six on purpose, which the DFT code can call a failure.", "run_times": ["relaxations with a learned potential, and not DFT (69 atoms): 27 s on one shared H100.", "search for poses with the learned potential PET-MAD-S 1.6.0 and D3 (69 atoms): 1,089 s on 16 vCPUs (AMD EPYC).", "r²SCAN+rVV10 first steps from several poses in the DFT code, 5 runs (69 atoms): 216 to 688 s each on 8 vCPUs (AMD EPYC).", "r²SCAN+rVV10 relaxation, 6 runs (69 atoms): 57 to 285 s each on 8 vCPUs (AMD EPYC).", "r²SCAN+rVV10 forces at displaced structures, for vibrations, in the DFT code (69 atoms): 4,171 s on 8 vCPUs (AMD EPYC).", "r²SCAN+rVV10 single point (69 atoms): 910 s on 32 vCPUs (AMD EPYC).", "r²SCAN+rVV10 single point, 2 runs (69 atoms): 347 to 357 s each on 16 vCPUs (AMD EPYC).", "rev-vdW-DF2 relaxation, 2 runs (69 atoms): 177 to 436 s each on 8 vCPUs (AMD EPYC).", "rev-vdW-DF2 single point, 2 runs (69 atoms): 97 to 103 s each on 16 vCPUs (AMD EPYC).", "vdW-DF2 relaxation, 2 runs (69 atoms): 306 to 701 s each on 8 vCPUs (AMD EPYC).", "vdW-DF2 single point, 2 runs (69 atoms): 114 to 127 s each on 16 vCPUs (AMD EPYC)."]}